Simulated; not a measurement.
{"formula": "Sr3Al2As4", "space_group": "C2/c", "property": "a calculation that gave no result", "of": {"calculation": "a search for hops in a learned potential", "settings": {"ion": "Sr", "by": "interstitial"}}, "method": {"name": "a search for hops in a learned potential, for the crystal as relaxed in r²SCAN+rVV10", "program": "UPET 0.3.1, and the DFT code"}, "notes": ["The remaining notes are on the crystal's structure and ground state.", "The gap in r²SCAN+rVV10 is typically 20 to 30% too narrow, by our tests."], "structure": {"cell": {"a": 13.5, "b": 10.442, "c": 6.806, "beta": 90.48}, "sites": [["Sr", "4e", 0, 0.0982, 0.25], ["Sr", "8f", 0.1221, 0.3704, 0.5381], ["Al", "8f", 0.205, 0.1234, 0.9189], ["As", "8f", 0.116, 0.3245, 0.0245], ["As", "8f", 0.159, 0.0822, 0.5741]], "relaxed_in": "r²SCAN+rVV10", "starting_structure": "a calculated one from the Materials Project"}, "ground_state": {"method": "r²SCAN+rVV10", "program": "dft", "energy_above_hull_meV_per_atom": 0, "magnetic_order": "none"}, "notes_on_the_results": {"notes": ["No barrier is given for interstitial Sr, since the search in the learned potential failed to reach the saddle of a hop that may decide the barrier, and a second search, in PET-OMat, gave no sound path either. So DFT had no sound path to calculate. The search ran in the learned potential PET-MAD, in a supercell of 72 atoms that repeats every 12.5 Å, with the crystal's lattice held. The interstitial and its saddles were then relaxed again in a cell of 288 atoms (19.1 Å), whose energies are given. The potential has no notion of charge. The interstitial can rest in several forms. Form A is at (0.00, 0.20, 0.75), with 4 As at 2.86 Å, 2 Al at 3.23 Å and 5 Sr at 3.24 to 3.71 Å. Form B, which is 0.37 eV higher, is at (0.26, 0.15, 0.27), with 5 As at 2.85 to 3.13 Å, 3 Al at 2.89 to 3.19 Å and 1 Sr at 2.98 Å. Form C, which is 0.54 eV higher, is at (0.00, 0.49, 0.25), with 4 As at 2.91 to 3.04 Å and 4 Sr at 3.16 to 3.44 Å. Energies are counted from the interstitial's lowest form. The interstitial's lowest hops are one from form B to form C, in which 2 atoms move together, by 2.86 and 2.02 Å, with its saddle at 0.66 eV; one from form B to form C, of 3.57 Å, at 0.95 eV; one from form B to form B, in which 2 atoms move together, by 3.90 and 2.02 Å, at 0.95 eV; one from form C to form C, in which 2 atoms move, but not in step, by 2.86 and 2.61 Å, at 0.95 eV; one from form A to form C, in which 2 atoms move together, by 2.86 and 2.80 Å, at 1.16 eV. Of 40 candidate hops, 22 were followed to a saddle. The search dropped 5 of the 40 beforehand, for lying over about 5 eV halfway or for sliding to another resting place. As the potential relaxes them, without DFT, the hops that it followed to a saddle cross the crystal along c at 0.95 eV, which is at best an upper limit. That figure doesn't count as a value. Halfway along, and roughly relaxed by the potential in the smaller cell, one hop whose saddle wasn't reached lies at 0.07 eV (though its saddle is probably over 0.44). The search broke down there, so that is no result. The search was then repeated with PET-OMat as the potential. As the potential relaxes them, without DFT, the hops that it followed to a saddle cross the crystal along c at 0.87 eV, which fails a check and may be far off. That figure doesn't count as a value. Halfway along, and roughly relaxed by the potential in the smaller cell, one hop whose saddle wasn't reached lies at 0.09 eV (though its saddle is probably over 0.41). The search broke down there, so that is no result. Every barrier, place, length and energy here, but the perfect crystal's, comes from structures that the learned potential relaxed and DFT didn't. Fixed settings of the search for hops, unless a run says otherwise: BFGS relaxes the defect's forms to 0.015 eV/Å or for 150 steps, whichever comes first. Each hop is first relaxed halfway along, in up to 5 of the roomiest ways past the atoms in between. Only hops that may bear on a barrier, and a few more, get a band, by one of those ways. Another way gets one only if its middle lies below that band's top, so a lower way can be missed. A band starts with 5 to 9 images between its ends, and has springs of 1 eV/Å² and the improved tangent. FIRE moves it to 0.3 eV/Å or for 25 steps, and then, with its top image climbing and looser limits for the others, to 0.04 eV/Å or for 80 steps. A band that passes a resting place is split there. A top image that hasn't settled is then moved on its own, by BFGS. A hop is given up if its ends relax to other places, if over 0.12 eV/Å is left on its top image, or if an atom jumps over 2.2 Å between images. In a larger cell BFGS relaxes each form and saddle to 0.01 eV/Å or for 110 steps, with a saddle kept from moving along its unstable mode, or along its band if none is found. It counts as lost there if its fastest atom's distance to one of its 4 nearest neighbours changes by over 0.3 Å. Any band still running 120 minutes into the search is stopped, and so is any relaxation at 180 minutes. Fixed settings of the denser bands in PET-MAD: up to 12 hops that still have no saddle, and may decide the easiest path or the barrier that was asked for, get such bands from two starts, and keep the lower. Those have 7 to 35 images between their ends, whatever number the run has set, and springs of 5 eV/Å². FIRE moves them whole for up to 250 steps, and only then do their top images climb, by BFGS. They are given up 220 minutes into the search, and in this potential the search's other two limits on time are 180 minutes longer than usual. Within one search, any second potential only recalculates the energies, with no atom moved, and its figures aren't given here."]}, "run_times": {"this_calculation": ["The learned potential PET-MAD, relaxations and nudged elastic bands for an interstitial's hops, then single points of the smaller cell in PET-OMat (73 atoms, at least 22 paths, minima and saddles relaxed again with 289 atoms): 2.2 h on 16 vCPUs (AMD EPYC).", "The learned potential PET-OMat, relaxations and nudged elastic bands for an interstitial's hops, then single points of the smaller cell in PET-MAD (73 atoms, at least 22 paths, minima and saddles relaxed again with 289 atoms): 70 min on 16 vCPUs (AMD EPYC).", "Together these used 53 vCPU-hours."]}}